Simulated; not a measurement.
{"material": "amorphous SiO₂/largely crystalline HfO₂ with an oxide layer of 75% B and 25% Ag", "family": "dipole layers between amorphous silica and largely crystalline hafnia", "design": {"dopant": "Ag", "codopant": "B", "share": 75}, "added_cations_1e14_per_cm2": {"Ag": 1.81, "B": 5.44}, "method": "Learned potentials made this structure. NEP89 quenched the two films, and PET-MAD relaxed them, and then, with every mass set to 25 u, melted the middle of the stack at 5000 K, held it at 3200 K for 4.5 ps, cooled it to 1400 K in 9 ps and then to 100 K, and relaxed it. r²SCAN at 500 eV (PAW, Γ point, dipole correction) then relaxed it for up to 12 steps, towards 0.12 eV/Å. Atoms tagged 0 stayed where the potentials put them, and those tagged 2 moved as one body. The undoped stacks' and crystalline oxides' values were calculated beforehand in the DFT code, with the same PAW files. A threshold shift is the vacuum step of a blank, which is the same stack with a layer of HfO₂, less this stack's.", "check_against_measurements": "This method missed its check: for six elements, differences between mean shifts were 0.32 V off, where 0.25 was allowed and predicting no change gives 0.44. That supports a large change's direction, and not its size. The other quantities are unchecked. No measured shift was compared for Ag. No measured shift was compared for B.", "limits": "There is no silicon channel, gate metal or fixed charge, and the layer was put at the interface by hand. The potentials have no explicit long-range electrostatics. PET-MAD's energies favour large dipoles more than r²SCAN's do, so it probably exaggerates differences between layers. The slab's free faces can set its gap. The melt's height is fixed by an assumed volume for each oxide, which the added thickness mostly repeats.", "note": "This is one small glass. Its step scatters from glass to glass by 0.6 to 1.2 V, depending on the layer, so only the mean of many is a prediction. A state's shares are as the DFT code divides it among the atoms, and another division would give other shares.", "zero_of_the_shifts": "The blank only adds HfO₂ to HfO₂, which should shift nothing, yet its vacuum step lies 0.26 ± 0.05 V from that of the stack with no layer, for an unknown cause. So the zero of these shifts is unsure by about that much, and those from the blank were mostly more negative than the measured ones.", "threshold_shift_of_all_cells_V": {"mean": -0.613, "standard_error": 0.095, "cells": 127, "mean_from_the_stack_with_no_layer": -0.352}, "r2SCAN": {"vacuum_step_hafnia_less_silica_eV": -0.282, "slab_gap_eV": 2.546, "highest_filled_state_shares": {"O": 0.62, "Si": 0.0, "Hf": 0.03, "B": 0.01, "Ag": 0.34}, "lowest_empty_state_shares": {"O": 0.37, "Si": 0.02, "Hf": 0.04, "B": 0.03, "Ag": 0.54}, "threshold_shift_V": -1.34, "largest_force_left_eV_per_angstrom": 0.137, "dopants": {"Ag": {"effective_coordination_number": 2.52, "oxygen_bond_angstrom": 2.28, "share_of_its_oxygens_on_Si": 0.5, "share_of_its_oxygens_on_Hf": 0.75}, "B": {"effective_coordination_number": 2.97, "oxygen_bond_angstrom": 1.369, "share_of_its_oxygens_on_Si": 0.24, "share_of_its_oxygens_on_Hf": 0.71}}, "Si_O_Si_bridges": 44, "oxygens_on_one_Si": 8, "O_O_bonds": 0}, "structure_from_the_learned_potentials": {"cell_angstrom": [10.5, 10.5, 28.0], "elements": "O Si O Si O O O Si Si Si Si O O O O O O O Si O O O O O O O O Si Si O O O Si Si Si Si O O O O O Si O Si Si O O Si O O O Si Si Si O O Si O O O O O O O O O O Si Si O O Si O O O O Hf O Hf O Hf O O O O O O O Hf O O O O Hf O Hf Hf Hf Hf Hf O O O O O O O O Hf Hf O O O O O O O O Hf Hf O O Hf O Hf O O Hf O Hf O Hf O O Hf O Hf O Hf Hf O Hf O O B O B O B O B O O O Ag O B O O Ag B O", "tags": "111000110111011110001100110111010010110011110001111000000001000001000001122112111111121221121221221122221211112111222112122222222112112122121122111111111111111111", "positions_angstrom": [[7.885, 6.68, 12.068], [3.313, 2.343, 11.859], [6.252, 2.836, 9.264], [8.991, 2.382, 6.163], [5.299, 9.043, 7.062], [9.316, 6.219, 5.077], [1.958, 2.061, 12.688], [9.083, 1.325, 11.286], [4.609, 7.704, 7.645], [2.41, 5.028, 11.137], [5.996, 4.373, 9.747], [1.696, 10.243, 10.016], [9.418, 9.768, 7.424], [9.934, 10.483, 11.472], [6.819, 5.57, 9.114], [2.868, 6.565, 11.049], [4.472, 4.863, 9.472], [3.86, 3.095, 7.95], [1.38, 1.75, 6.522], [6.755, 5.609, 5.069], [3.484, 3.979, 11.846], [4.488, 7.725, 9.264], [10.026, 8.776, 5.076], [5.055, 3.831, 5.81], [5.341, 6.759, 11.652], [8.43, 1.365, 9.833], [8.08, 2.36, 7.517], [4.163, 7.566, 10.867], [8.188, 5.253, 11.438], [2.101, 7.561, 13.875], [10.437, 7.407, 7.275], [6.698, 0.523, 14.196], [5.292, 5.45, 5.743], [2.692, 6.386, 6.094], [2.605, 0.817, 9.228], [8.342, 5.941, 8.703], [4.058, 9.019, 11.579], [9.102, 5.381, 10.051], [0.071, 2.704, 6.435], [8.96, 0.892, 5.458], [2.013, 4.475, 9.639], [10.445, 3.786, 12.438], [1.026, 4.868, 11.971], [0.529, 9.479, 10.831], [9.948, 10.167, 5.926], [8.339, 5.241, 7.262], [8.464, 3.611, 5.244], [7.313, 1.705, 8.745], [7.805, 1.346, 12.302], [10.309, 8.561, 9.702], [3.104, 1.874, 10.339], [4.161, 2.634, 6.428], [5.199, 0.071, 7.577], [8.218, 5.172, 5.643], [0.951, 0.298, 5.924], [2.693, 2.35, 5.756], [10.4, 7.28, 5.644], [2.547, 5.174, 7.187], [3.906, 0.121, 8.555], [8.999, 4.478, 12.606], [8.208, 7.57, 8.544], [5.4, 6.366, 7.11], [3.919, 6.022, 5.06], [6.625, 0.3, 8.285], [1.715, 1.569, 8.085], [6.778, 4.371, 11.243], [4.995, 1.237, 6.451], [9.597, 8.398, 8.274], [3.162, 4.442, 8.515], [3.12, 7.67, 6.988], [1.366, 6.71, 5.242], [6.494, 7.25, 12.696], [0.379, 3.243, 13.963], [1.775, 9.763, 22.936], [1.776, 6.265, 22.94], [7.164, 7.61, 16.82], [3.999, 4.688, 18.829], [1.774, 2.763, 22.936], [9.712, 7.497, 15.824], [8.002, 5.799, 18.898], [5.155, 10.068, 12.921], [2.912, 6.335, 18.739], [8.908, 1.476, 14.385], [5.377, 6.367, 19.342], [1.183, 7.052, 16.007], [4.18, 4.516, 20.927], [6.665, 8.842, 12.602], [9.43, 4.521, 20.926], [2.926, 8.014, 22.512], [5.42, 9.647, 19.328], [0.309, 9.994, 19.258], [9.434, 8.013, 20.927], [3.412, 6.374, 15.441], [2.922, 1.014, 22.509], [6.701, 1.016, 21.123], [9.6, 3.696, 15.863], [0.34, 9.763, 21.407], [5.591, 6.265, 21.411], [4.011, 8.076, 18.819], [7.903, 7.734, 18.687], [9.427, 1.02, 20.924], [1.455, 4.516, 21.122], [9.466, 9.767, 22.875], [9.464, 2.768, 22.876], [9.425, 5.627, 15.332], [9.468, 6.265, 22.882], [7.889, 2.301, 18.87], [6.216, 6.66, 14.195], [10.122, 0.146, 15.459], [7.096, 4.162, 18.332], [6.705, 4.516, 21.121], [0.636, 9.808, 16.958], [0.392, 4.056, 17.301], [4.872, 9.28, 14.636], [4.176, 1.015, 20.926], [7.027, 6.265, 22.94], [4.217, 9.766, 22.884], [9.737, 1.641, 16.814], [6.438, 9.535, 15.864], [8.172, 1.016, 22.508], [2.388, 9.145, 18.472], [4.217, 6.263, 22.88], [8.176, 8.014, 22.511], [1.46, 8.014, 21.12], [2.923, 4.513, 22.51], [7.024, 2.767, 22.938], [6.707, 8.014, 21.122], [5.587, 2.766, 21.41], [7.026, 9.764, 22.937], [9.49, 1.042, 18.715], [9.644, 7.644, 17.83], [5.588, 9.764, 21.411], [7.978, 10.108, 18.68], [8.511, 9.363, 15.6], [0.337, 2.766, 21.407], [5.352, 4.882, 17.215], [8.174, 4.516, 22.51], [1.451, 1.014, 21.12], [6.315, 0.892, 18.77], [0.339, 6.266, 21.411], [5.98, 0.595, 16.907], [5.279, 6.533, 15.988], [4.182, 8.021, 20.929], [4.214, 2.765, 22.879], [1.251, 2.093, 13.844], [1.238, 1.126, 14.727], [2.229, 7.002, 15.146], [4.544, 1.567, 12.552], [1.078, 3.394, 18.309], [5.479, 2.956, 19.177], [1.077, 8.345, 13.418], [0.074, 8.787, 14.263], [10.134, 2.553, 11.444], [1.085, 8.628, 12.07], [6.06, 3.231, 13.097], [0.359, 2.608, 19.2], [7.819, 1.097, 13.686], [4.834, 8.204, 16.994], [7.808, 3.789, 16.561], [0.841, 6.445, 18.387], [1.152, 9.612, 18.214], [2.423, 3.556, 18.432]]}, "structure_after_r2SCAN": {"cell_angstrom": [10.5, 10.5, 28.0], "elements": "O Si O Si O O O Si Si Si Si O O O O O O O Si O O O O O O O O Si Si O O O Si Si Si Si O O O O O Si O Si Si O O Si O O O Si Si Si O O Si O O O O O O O O O O Si Si O O Si O O O O Hf O Hf O Hf O O O O O O O Hf O O O O Hf O Hf Hf Hf Hf Hf O O O O O O O O Hf Hf O O O O O O O O Hf Hf O O Hf O Hf O O Hf O Hf O Hf O O Hf O Hf O Hf Hf O Hf O O B O B O B O B O O O Ag O B O O Ag B O", "tags": "111000110111011110001100110111010010110011110001111000000001000001000001122112111111121221121221221122221211112111222112122222222112112122121122111111111111111111", "positions_angstrom": [[7.867, 6.664, 12.091], [3.335, 2.355, 11.85], [6.262, 2.826, 9.268], [8.991, 2.382, 6.163], [5.299, 9.043, 7.062], [9.316, 6.219, 5.077], [2.062, 1.954, 12.742], [9.134, 1.354, 11.244], [4.609, 7.704, 7.645], [2.395, 5.046, 11.124], [5.998, 4.364, 9.751], [1.693, 10.248, 9.973], [9.418, 9.768, 7.424], [9.963, 10.502, 11.467], [6.817, 5.555, 9.101], [2.868, 6.573, 11.004], [4.472, 4.848, 9.47], [3.86, 3.095, 7.95], [1.38, 1.75, 6.522], [6.755, 5.609, 5.069], [3.447, 3.994, 11.846], [4.498, 7.72, 9.251], [10.026, 8.776, 5.076], [5.055, 3.831, 5.81], [5.338, 6.776, 11.626], [8.47, 1.352, 9.796], [8.08, 2.36, 7.517], [4.158, 7.574, 10.849], [8.167, 5.245, 11.439], [2.071, 7.392, 13.696], [10.437, 7.407, 7.275], [6.678, 0.576, 14.096], [5.292, 5.45, 5.743], [2.692, 6.386, 6.094], [2.611, 0.829, 9.225], [8.342, 5.941, 8.703], [4.051, 9.046, 11.513], [9.09, 5.385, 10.054], [0.071, 2.704, 6.435], [8.96, 0.892, 5.458], [2.005, 4.48, 9.626], [10.456, 3.79, 12.402], [0.999, 4.912, 11.94], [0.538, 9.495, 10.8], [9.948, 10.167, 5.926], [8.339, 5.241, 7.262], [8.464, 3.611, 5.244], [7.321, 1.7, 8.746], [7.865, 1.42, 12.256], [10.303, 8.567, 9.693], [3.091, 1.894, 10.33], [4.161, 2.634, 6.428], [5.199, 0.071, 7.577], [8.218, 5.172, 5.643], [0.951, 0.298, 5.924], [2.693, 2.35, 5.756], [10.4, 7.28, 5.644], [2.547, 5.174, 7.187], [3.906, 0.121, 8.555], [8.987, 4.426, 12.567], [8.208, 7.57, 8.544], [5.4, 6.366, 7.11], [3.919, 6.022, 5.06], [6.625, 0.3, 8.285], [1.715, 1.569, 8.085], [6.756, 4.367, 11.25], [4.995, 1.237, 6.451], [9.597, 8.398, 8.274], [3.162, 4.442, 8.515], [3.12, 7.67, 6.988], [1.366, 6.71, 5.242], [6.47, 7.26, 12.698], [0.408, 3.206, 13.883], [1.323, 9.587, 22.816], [1.324, 6.089, 22.821], [6.599, 7.778, 16.851], [3.598, 4.496, 18.718], [1.321, 2.586, 22.817], [9.757, 7.328, 15.644], [7.517, 5.746, 18.77], [5.144, 10.102, 12.844], [2.424, 6.091, 18.722], [8.794, 1.663, 14.417], [4.894, 6.144, 19.24], [1.156, 6.738, 15.784], [3.728, 4.339, 20.807], [6.653, 8.858, 12.586], [8.978, 4.344, 20.806], [2.474, 7.837, 22.392], [4.958, 9.481, 19.174], [-0.163, 9.798, 19.074], [8.981, 7.836, 20.807], [3.313, 5.929, 15.04], [2.47, 0.837, 22.389], [6.249, 0.839, 21.004], [9.301, 3.519, 15.715], [-0.112, 9.587, 21.287], [5.139, 6.088, 21.291], [3.565, 7.842, 18.711], [7.624, 7.693, 18.591], [8.974, 0.843, 20.804], [1.003, 4.339, 21.002], [9.014, 9.591, 22.755], [9.012, 2.591, 22.757], [9.27, 5.48, 15.211], [9.016, 6.088, 22.763], [7.456, 2.143, 18.752], [6.155, 6.687, 14.183], [9.999, 0.016, 15.386], [6.714, 4.036, 18.251], [6.253, 4.34, 21.001], [0.387, 9.449, 16.789], [0.064, 3.827, 17.175], [4.798, 9.315, 14.538], [3.724, 0.838, 20.807], [6.575, 6.088, 22.82], [3.765, 9.59, 22.765], [9.514, 1.369, 16.781], [6.399, 9.525, 15.709], [7.72, 0.839, 22.389], [1.97, 8.966, 18.495], [3.765, 6.086, 22.76], [7.724, 7.838, 22.391], [1.008, 7.838, 21.001], [2.47, 4.336, 22.391], [6.572, 2.59, 22.818], [6.255, 7.837, 21.003], [5.135, 2.59, 21.291], [6.574, 9.587, 22.817], [9.049, 0.913, 18.66], [9.275, 7.424, 17.59], [5.136, 9.587, 21.292], [7.557, 9.948, 18.613], [8.418, 9.206, 15.402], [-0.115, 2.589, 21.288], [5.04, 4.709, 17.119], [7.722, 4.339, 22.39], [0.999, 0.838, 21.0], [5.85, 0.735, 18.656], [-0.113, 6.09, 21.291], [5.748, 0.513, 16.763], [5.023, 6.373, 15.904], [3.73, 7.844, 20.81], [3.762, 2.588, 22.759], [1.226, 2.031, 13.81], [1.07, 1.047, 14.668], [2.183, 6.685, 14.889], [4.643, 1.636, 12.456], [0.71, 3.177, 18.212], [5.054, 2.78, 19.06], [1.076, 8.24, 13.303], [0.053, 8.645, 14.127], [10.211, 2.566, 11.369], [1.137, 8.629, 11.989], [5.962, 3.384, 13.234], [-0.07, 2.458, 19.112], [7.778, 1.214, 13.632], [4.08, 7.754, 16.83], [7.559, 3.701, 16.503], [0.402, 6.172, 18.25], [0.76, 9.386, 18.121], [2.052, 3.298, 18.339]]}, "run_times": ["melt and quench of 2 cells with the learned potential PET-MAD, 64 runs (162 atoms): 2,825 to 5,617 s each on 4 vCPUs (AMD EPYC, Intel Xeon).", "r²SCAN relaxation, 127 runs (162 atoms): 125 to 1,172 s each on 16 vCPUs (AMD EPYC, Intel Xeon).", "HSE06 single point, 4 runs (162 atoms): 470 to 717 s each on 16 vCPUs (AMD EPYC, Intel Xeon)."]}